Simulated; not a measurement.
{"material": "amorphous SiO₂/largely crystalline HfO₂ with an oxide layer of 50% U and 50% Zr", "family": "dipole layers between amorphous silica and largely crystalline hafnia", "design": {"dopant": "U", "codopant": "Zr", "share": 50}, "added_cations_1e14_per_cm2": {"U": 3.63, "Zr": 3.63}, "method": "Learned potentials made this structure. NEP89 quenched the two films, and PET-MAD relaxed them, and then, with every mass set to 25 u, melted the middle of the stack at 5000 K, held it at 3200 K for 4.5 ps, cooled it to 1400 K in 9 ps and then to 100 K, and relaxed it. r²SCAN at 500 eV (PAW, Γ point, dipole correction) then relaxed it for up to 12 steps, towards 0.12 eV/Å. Atoms tagged 0 stayed where the potentials put them, and those tagged 2 moved as one body. The undoped stacks' and crystalline oxides' values were calculated beforehand in the DFT code, with the same PAW files. A threshold shift is the vacuum step of a blank, which is the same stack with a layer of HfO₂, less this stack's.", "check_against_measurements": "This method missed its check: for six elements, differences between mean shifts were 0.32 V off, where 0.25 was allowed and predicting no change gives 0.44. That supports a large change's direction, and not its size. The other quantities are unchecked. No measured shift was compared for U. No measured shift was compared for Zr.", "limits": "There is no silicon channel, gate metal or fixed charge, and the layer was put at the interface by hand. The potentials have no explicit long-range electrostatics. PET-MAD's energies favour large dipoles more than r²SCAN's do, so it probably exaggerates differences between layers. The slab's free faces can set its gap. The melt's height is fixed by an assumed volume for each oxide, which the added thickness mostly repeats.", "note": "This is one small glass. Its step scatters from glass to glass by 0.6 to 1.2 V, depending on the layer, so only the mean of many is a prediction. A state's shares are as the DFT code divides it among the atoms, and another division would give other shares.", "zero_of_the_shifts": "The blank only adds HfO₂ to HfO₂, which should shift nothing, yet its vacuum step lies 0.26 ± 0.05 V from that of the stack with no layer, for an unknown cause. So the zero of these shifts is unsure by about that much, and those from the blank were mostly more negative than the measured ones. This layer's mean shift is negative from the blank and positive from the stack with no layer, so the calculation doesn't show which way it moves a threshold.", "threshold_shift_of_all_cells_V": {"mean": -0.184, "standard_error": 0.067, "cells": 123, "mean_from_the_stack_with_no_layer": 0.084}, "r2SCAN": {"vacuum_step_hafnia_less_silica_eV": -1.429, "slab_gap_eV": 1.826, "highest_filled_state_shares": {"O": 0.95, "Si": 0.0, "Hf": 0.05, "Zr": 0.0, "U": 0.0}, "lowest_empty_state_shares": {"O": 0.08, "Si": 0.0, "Hf": 0.0, "Zr": 0.0, "U": 0.92}, "threshold_shift_V": -0.432, "largest_force_left_eV_per_angstrom": 0.117, "dopants": {"U": {"effective_coordination_number": 4.58, "oxygen_bond_angstrom": 2.013, "share_of_its_oxygens_on_Si": 0.2, "share_of_its_oxygens_on_Hf": 0.5}, "Zr": {"effective_coordination_number": 5.38, "oxygen_bond_angstrom": 2.086, "share_of_its_oxygens_on_Si": 0.21, "share_of_its_oxygens_on_Hf": 0.58}}, "Si_O_Si_bridges": 43, "oxygens_on_one_Si": 10, "O_O_bonds": 0}, "structure_from_the_learned_potentials": {"cell_angstrom": [10.5, 10.5, 30.0], "elements": "O O O O Si O Si O O O O O Si O O Si Si Si O Si Si O O O Si O Si O O Si O O O Si O O O O O Si Si O O Si O O O O O Si Si O O O O O O Si Si O Si O O O Si Si O O Si O O Si O Hf Hf O O O O O O O O O O O O Hf O O Hf Hf O O O Hf Hf O O Hf O Hf Hf O Hf Hf Hf Hf O O Hf O Hf O O O O O O O O O O Hf O O O O Hf Hf Hf Hf O O O O Hf O Hf O O Hf O O O O O O O O O O Zr O O U O O O U O O U O O O Zr U O O Zr Zr", "tags": "0100111100100001010001101111000100100000111011001000101111110001101011012121122222111221122212221112111211211122221211112111212221121222222121111111111111111111111111111111", "positions_angstrom": [[7.958, 3.794, 7.756], [6.385, 8.824, 10.116], [5.118, 6.359, 5.456], [9.864, 5.05, 6.205], [2.94, 9.621, 9.701], [0.803, 2.838, 9.875], [3.594, 4.625, 10.918], [5.293, 10.438, 11.76], [9.252, 0.925, 7.907], [0.346, 1.408, 5.774], [3.923, 3.602, 12.186], [6.62, 9.999, 7.77], [1.799, 3.466, 8.718], [5.679, 4.941, 7.545], [5.818, 0.955, 5.597], [9.745, 7.854, 12.423], [1.825, 1.175, 6.452], [6.459, 5.458, 10.504], [1.164, 7.209, 6.663], [4.845, 2.131, 6.148], [5.746, 4.946, 5.912], [6.518, 3.946, 9.832], [9.578, 2.165, 12.66], [1.703, 10.051, 6.457], [0.937, 1.344, 10.53], [4.819, 5.651, 10.543], [6.775, 6.934, 13.075], [6.854, 5.623, 12.087], [5.318, 7.782, 7.786], [0.31, 5.913, 7.237], [3.46, 8.271, 6.111], [2.895, 6.461, 13.664], [8.858, 8.914, 8.936], [5.643, 9.071, 8.719], [3.326, 8.822, 11.089], [2.117, 8.838, 8.536], [7.311, 4.863, 5.447], [4.976, 3.59, 5.396], [1.847, 2.175, 7.74], [2.095, 8.552, 6.938], [8.905, 7.335, 9.42], [7.84, 10.073, 12.084], [7.489, 0.633, 9.885], [9.296, 1.217, 6.278], [0.122, 1.284, 14.816], [3.177, 3.836, 9.529], [4.357, 10.012, 9.037], [9.771, 6.56, 8.262], [7.51, 6.447, 9.663], [6.4, 3.652, 8.229], [5.002, 7.804, 6.186], [8.697, 2.614, 5.702], [9.656, 7.474, 10.847], [8.28, 0.032, 5.728], [10.083, 0.453, 10.302], [3.766, 9.244, 13.702], [2.283, 5.507, 11.342], [8.902, 0.056, 9.23], [4.481, 9.078, 12.254], [4.907, 4.504, 14.471], [6.719, 10.214, 6.133], [3.318, 1.574, 5.874], [5.481, 2.404, 7.658], [7.431, 9.978, 14.545], [6.707, 10.2, 10.978], [8.514, 4.124, 6.259], [2.148, 0.485, 9.901], [6.064, 8.851, 5.508], [4.33, 3.173, 13.755], [10.001, 3.49, 16.65], [1.253, 4.799, 7.969], [1.647, 5.835, 12.807], [6.328, 2.269, 22.781], [3.122, 2.292, 17.092], [7.793, 2.266, 24.173], [8.834, 4.882, 18.871], [7.073, 2.698, 19.696], [1.075, 5.769, 22.784], [1.075, 9.274, 22.78], [1.078, 2.272, 22.79], [9.051, 9.282, 22.583], [3.839, 7.523, 24.539], [7.816, 7.594, 20.499], [4.59, 3.931, 20.708], [5.203, 5.828, 19.053], [6.645, 4.014, 24.603], [3.802, 9.283, 22.584], [9.529, 1.538, 16.63], [6.749, 4.279, 17.104], [3.837, 4.021, 24.55], [5.215, 7.517, 23.074], [7.797, 5.766, 24.172], [10.145, 9.349, 12.944], [1.4, 7.522, 24.592], [9.053, 2.27, 22.591], [5.209, 0.519, 23.073], [5.672, 3.833, 18.735], [5.198, 9.309, 19.053], [7.703, 9.172, 18.517], [10.459, 0.522, 23.075], [5.046, 0.575, 20.944], [0.936, 0.863, 19.157], [3.781, 9.21, 20.492], [6.65, 7.517, 24.599], [6.367, 7.613, 19.246], [6.208, 0.966, 15.478], [7.798, 9.271, 24.169], [3.676, 2.051, 20.495], [10.303, 0.677, 20.947], [2.512, 0.268, 20.352], [2.547, 5.769, 24.169], [6.324, 9.268, 22.784], [2.546, 2.27, 24.178], [9.085, 4.021, 24.547], [4.761, 1.957, 18.743], [1.393, 0.519, 24.602], [4.066, 6.984, 16.254], [2.058, 9.237, 16.465], [7.843, 0.347, 20.502], [9.129, 7.502, 16.058], [9.084, 0.518, 24.548], [10.394, 7.565, 20.971], [5.055, 7.534, 20.994], [10.499, 5.785, 20.04], [6.642, 0.519, 24.598], [9.457, 9.921, 16.438], [3.835, 0.522, 24.546], [1.397, 4.023, 24.604], [10.462, 7.522, 23.071], [8.878, 2.293, 20.496], [9.079, 9.146, 20.351], [10.461, 4.019, 23.078], [1.207, 7.0, 15.823], [9.052, 5.772, 22.587], [9.089, 7.523, 24.54], [3.805, 5.767, 22.587], [2.546, 9.274, 24.168], [3.802, 2.274, 22.592], [5.209, 4.016, 23.078], [10.078, 3.911, 20.944], [6.326, 5.765, 22.787], [3.626, 5.951, 20.423], [4.424, 1.108, 16.36], [5.895, 9.428, 16.327], [6.439, 6.821, 14.67], [0.986, 4.516, 13.426], [5.434, 2.008, 13.929], [2.939, 2.721, 14.601], [8.122, 1.818, 15.014], [1.458, 1.508, 12.052], [0.528, 6.995, 12.903], [10.404, 6.701, 18.218], [0.265, 8.422, 17.142], [0.13, 9.465, 18.922], [1.23, 1.274, 17.173], [8.994, 0.564, 13.504], [2.293, 2.478, 19.102], [8.302, 7.519, 13.096], [8.605, 5.167, 15.204], [2.692, 7.972, 15.057], [9.646, 1.771, 18.714], [1.866, 5.204, 20.035], [7.54, 8.551, 16.15], [4.143, 4.034, 17.224], [7.269, 1.179, 17.27], [2.76, 7.692, 19.869], [5.379, 5.53, 16.041], [8.854, 5.15, 16.976], [6.937, 6.858, 17.355], [5.612, 7.911, 12.454], [6.493, 0.507, 19.047], [1.095, 2.58, 13.629]]}, "structure_after_r2SCAN": {"cell_angstrom": [10.5, 10.5, 30.0], "elements": "O O O O Si O Si O O O O O Si O O Si Si Si O Si Si O O O Si O Si O O Si O O O Si O O O O O Si Si O O Si O O O O O Si Si O O O O O O Si Si O Si O O O Si Si O O Si O O Si O Hf Hf O O O O O O O O O O O O Hf O O Hf Hf O O O Hf Hf O O Hf O Hf Hf O Hf Hf Hf Hf O O Hf O Hf O O O O O O O O O O Hf O O O O Hf Hf Hf Hf O O O O Hf O Hf O O Hf O O O O O O O O O O Zr O O U O O O U O O U O O O Zr U O O Zr Zr", "tags": "0100111100100001010001101111000100100000111011001000101111110001101011012121122222111221122212221112111211211122221211112111212221121222222121111111111111111111111111111111", "positions_angstrom": [[7.958, 3.794, 7.756], [6.391, 8.801, 10.104], [5.118, 6.359, 5.456], [9.864, 5.05, 6.205], [2.941, 9.624, 9.69], [0.816, 2.835, 9.885], [3.574, 4.64, 10.854], [5.326, 10.403, 11.773], [9.252, 0.925, 7.907], [0.346, 1.408, 5.774], [3.825, 3.623, 12.137], [6.62, 9.999, 7.77], [1.799, 3.466, 8.718], [5.679, 4.941, 7.545], [5.818, 0.955, 5.597], [9.687, 7.803, 12.417], [1.825, 1.175, 6.452], [6.446, 5.45, 10.481], [1.164, 7.209, 6.663], [4.845, 2.131, 6.148], [5.746, 4.946, 5.912], [6.511, 3.934, 9.833], [9.475, 1.959, 12.628], [1.703, 10.051, 6.457], [0.943, 1.324, 10.506], [4.808, 5.656, 10.507], [6.72, 6.892, 13.062], [6.831, 5.598, 12.066], [5.318, 7.782, 7.786], [0.31, 5.913, 7.237], [3.46, 8.271, 6.111], [2.817, 6.364, 13.598], [8.858, 8.914, 8.936], [5.643, 9.071, 8.719], [3.318, 8.818, 11.074], [2.117, 8.838, 8.536], [7.311, 4.863, 5.447], [4.976, 3.59, 5.396], [1.847, 2.175, 7.74], [2.095, 8.552, 6.938], [8.878, 7.331, 9.397], [7.892, 9.964, 12.044], [7.501, 0.622, 9.904], [9.296, 1.217, 6.278], [0.042, 1.208, 14.794], [3.196, 3.826, 9.482], [4.357, 10.012, 9.037], [9.771, 6.56, 8.262], [7.486, 6.438, 9.632], [6.4, 3.652, 8.229], [5.002, 7.804, 6.186], [8.697, 2.614, 5.702], [9.58, 7.464, 10.848], [8.28, 0.032, 5.728], [10.115, 0.415, 10.264], [3.708, 9.204, 13.665], [2.249, 5.535, 11.217], [8.907, 0.051, 9.224], [4.475, 9.056, 12.233], [4.778, 4.498, 14.422], [6.719, 10.214, 6.133], [3.318, 1.574, 5.874], [5.481, 2.404, 7.658], [7.117, 9.913, 14.448], [6.728, 10.16, 10.974], [8.514, 4.124, 6.259], [2.18, 0.503, 9.883], [6.064, 8.851, 5.508], [4.174, 3.188, 13.706], [9.809, 3.437, 16.537], [1.253, 4.799, 7.969], [1.582, 5.776, 12.674], [6.137, 2.144, 22.67], [2.927, 2.236, 16.985], [7.602, 2.142, 24.062], [8.619, 4.868, 18.78], [6.896, 2.593, 19.593], [0.884, 5.645, 22.673], [0.884, 9.149, 22.669], [0.886, 2.148, 22.679], [8.86, 9.158, 22.472], [3.648, 7.398, 24.428], [7.641, 7.509, 20.359], [4.416, 3.819, 20.594], [5.005, 5.725, 18.932], [6.454, 3.89, 24.492], [3.611, 9.159, 22.473], [9.4, 1.504, 16.588], [6.575, 4.209, 17.019], [3.646, 3.896, 24.439], [5.024, 7.393, 22.963], [7.606, 5.641, 24.061], [10.161, 9.258, 13.014], [1.209, 7.397, 24.481], [8.862, 2.145, 22.48], [5.018, 0.395, 22.962], [5.496, 3.727, 18.652], [5.016, 9.198, 18.953], [7.506, 9.066, 18.336], [10.268, 0.398, 22.964], [4.869, 0.465, 20.827], [0.764, 0.76, 19.08], [3.592, 9.09, 20.386], [6.459, 7.392, 24.488], [6.16, 7.503, 19.152], [5.991, 0.918, 15.386], [7.606, 9.146, 24.058], [3.499, 1.937, 20.392], [10.117, 0.546, 20.838], [2.335, 0.153, 20.243], [2.356, 5.645, 24.058], [6.133, 9.144, 22.673], [2.355, 2.146, 24.067], [8.894, 3.896, 24.435], [4.574, 1.866, 18.631], [1.202, 0.394, 24.491], [3.809, 6.959, 16.144], [1.835, 9.165, 16.284], [7.662, 0.224, 20.36], [8.893, 7.395, 16.065], [8.893, 0.394, 24.437], [10.221, 7.458, 20.843], [4.871, 7.417, 20.883], [10.311, 5.669, 19.933], [6.451, 0.395, 24.487], [9.245, 9.845, 16.171], [3.644, 0.398, 24.435], [1.206, 3.898, 24.493], [10.271, 7.397, 22.96], [8.68, 2.175, 20.408], [8.917, 9.035, 20.252], [10.27, 3.894, 22.967], [0.965, 6.968, 15.604], [8.861, 5.647, 22.476], [8.898, 7.398, 24.429], [3.614, 5.642, 22.476], [2.355, 9.149, 24.057], [3.611, 2.15, 22.481], [5.018, 3.891, 22.967], [9.891, 3.79, 20.821], [6.135, 5.64, 22.676], [3.428, 5.833, 20.317], [4.196, 1.038, 16.252], [5.656, 9.377, 16.298], [6.314, 6.788, 14.64], [0.862, 4.464, 13.222], [5.251, 2.002, 13.875], [2.77, 2.752, 14.546], [7.986, 1.702, 14.928], [1.439, 1.456, 12.043], [0.509, 6.967, 12.829], [10.309, 6.586, 18.092], [0.063, 8.316, 17.012], [-0.092, 9.387, 18.761], [1.027, 1.182, 17.097], [8.929, 0.387, 13.598], [2.105, 2.374, 19.016], [8.26, 7.472, 13.13], [8.388, 5.059, 15.117], [2.49, 7.919, 14.89], [9.476, 1.691, 18.633], [1.681, 5.084, 19.917], [7.304, 8.522, 16.1], [3.967, 3.969, 17.136], [7.061, 1.102, 17.168], [2.59, 7.579, 19.747], [5.159, 5.5, 16.024], [8.637, 5.123, 16.876], [6.664, 6.78, 17.245], [5.581, 7.872, 12.414], [6.285, 0.408, 18.941], [0.923, 2.536, 13.549]]}, "run_times": ["melt and quench of 2 cells with the learned potential PET-MAD, 64 runs (172 atoms): 4,223 to 6,069 s each on 4 vCPUs (AMD EPYC).", "r²SCAN relaxation, 127 runs (172 atoms): 439 to 5,403 s each on 16 vCPUs (AMD EPYC, Intel Xeon).", "HSE06 single point, 4 runs (172 atoms): 706 to 1,193 s each on 16 vCPUs (AMD EPYC, Intel Xeon)."]}